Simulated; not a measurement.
{"formula": "Tl3OsF8", "space_group": "P6_3mc", "property": "Mössbauer parameters", "of": {"nucleus": "189Os"}, "method": {"name": "r²SCAN", "program": "dft", "known_error": "These runs use the DFT code's usual PAW data, as the ground state did."}, "notes": ["The parameters are for atoms at rest. Velocities are for the γ ray of 36.2 keV. The coupling is eQVzz, for the ground level's tabulated quadrupole moment Q of +860 mb (Stone, IAEA, INDC(NDS)-0833, 2021).", "The hyperfine field rests on the calculated magnetic order, leaves out its orbital and dipolar parts, which can be as large, and isn't given as a value. It has hardly been tested at this nucleus, and may be several times off.", "The isomer shift is against a source of ¹⁸⁹Ir, from the density at the nucleus by a straight line that is fitted to the measured shifts of 5 sites. So few sites, none of them in an alloy, make the known error itself unsure, and three of them are complex ions, which we calculated in salts of our own choice. We haven't compared this nucleus's calculated couplings with measured ones.", "Spin–orbit coupling is left out, which can move the gradients at and beside Tl and Os. In our tests it moved some heavy elements' by next to nothing, and Bi's in Bi₂Se₃ by over half.", "The gradients are those of the magnetic state, whose order, uneven filling of the orbitals or slight distortion can give a site a gradient or an asymmetry that the structure's symmetry forbids.", "The gradient at Os depends on how its open d shell is filled, which spin–orbit coupling, left out here, can change. In our tests on four salts of Fe with nearly degenerate d orbitals, the splittings were mostly 1.6 to 3 times too large.", "The remaining notes are on the crystal's structure and ground state.", "With spin–orbit coupling a gap in r²SCAN is usually too narrow, so it needn't be nearer the real one than the gap without.", "The magnetic orders were compared without spin–orbit coupling, which is strong on Os, and can change which is lowest.", "r²SCAN can choose the wrong magnetic order, or give one to a crystal that really has none."], "caution": "The crystal's structure or ground state is in some doubt; see the notes after the results.", "structure": {"cell": {"a": 8.192, "c": 7.37}, "sites": [["Tl", "6c", 0.1567, 0.8433, 0], ["Os", "2b", "1/3", "2/3", 0.4771], ["F", "2a", 0, 0, 0.2693], ["F", "2b", "1/3", "2/3", 0.9783], ["F", "6c", 0.2227, 0.7773, 0.6209], ["F", "6c", 0.4439, 0.5561, 0.3335]], "relaxed_in": "r²SCAN", "starting_structure": "a calculated one from the Alexandria database"}, "values": {"sites": {"Os": {"isomer_shift_mm_per_s": 0.31, "quadrupole_coupling_mm_per_s": 2.65, "Vzz_1e21_V_per_m2": 3.72, "asymmetry": 0.01, "Vzz_axis": "along c", "contact_hyperfine_field_T": null}}}, "ground_state": {"method": "r²SCAN", "program": "dft", "energy_above_hull_meV_per_atom": 40, "magnetic_order": "antiferromagnetic"}, "notes_on_the_results": {"notes": ["At Os the calculation gives a contact hyperfine field of size 127.8 T.", "By Löwdin's projections in the DFT code, Os's d orbitals hold 5.39 electrons, and dxy + dx²−y² − (dxz + dyz)/2 − dz² is −0.02, with z along the axis of Vzz. These counts move charge from anions to cations, so they compare only between sites with like neighbours, and to about 0.03 electron. A positive imbalance makes Vzz more positive, but uneven p orbitals, which aren't counted, often outweigh it.", "The remaining notes are on the crystal's structure and ground state.", "The ground state's band edges weren't searched for again with spin–orbit coupling, so its gap with that may be too wide.", "Without a U, the gap in r²SCAN of a compound with moments on an open d shell can be several times too narrow."]}, "run_times": {"this_property": ["r²SCAN single point with electric field gradients (48 atoms, 108 k-points, spin-polarised): 6.1 min on 16 vCPUs (Intel Xeon).", "r²SCAN single point (48 atoms, 108 k-points, spin-polarised): 7.2 min on 16 vCPUs (Intel Xeon).", "Together these used 3.6 vCPU-hours."]}}